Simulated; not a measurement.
{"formula": "ThNI", "space_group": "P4/nmm", "property": "point defect", "of": {"defect": "I vacancy"}, "method": {"name": "HSE06 supercell at one k-point, with the atoms held where r²SCAN+rVV10 left them after a search in PBEsol, and corrected for its size", "program": "VASP 6.6.1, with our DFT code for the band gap and the permittivities, and pydefect 0.10.1 for the correction", "known_error": "Seven anion vacancies' levels were 0.5 eV from measured ones on average."}, "notes": ["The remaining notes are on the crystal's structure and ground state.", "The gap in r²SCAN+rVV10 is typically 20 to 30% too narrow, by our tests.", "With spin–orbit coupling a gap in r²SCAN+rVV10 is usually too narrow, so it needn't be nearer the real one than the gap without."], "caution": "Some of these results are doubtful; see the notes after them.", "values": {"host_band_gap_eV": 3.71, "stable_charges": [1, 0, -1], "further_charges_may_be_stable": true, "transition_levels": [{"charges": "+1/0", "above_valence_band_eV": 2.97, "below_conduction_band_eV": 0.74}, {"charges": "0/-1", "above_valence_band_eV": 3.58, "below_conduction_band_eV": 0.13}]}, "structure": {"origin_choice": 2, "cell": {"a": 4.108, "c": 9.267}, "sites": [["Th", "2c", 0.25, 0.25, 0.1227], ["N", "2a", 0.75, 0.25, 0], ["I", "2c", 0.25, 0.25, 0.6643]], "relaxed_in": "r²SCAN+rVV10", "starting_structure": "a calculated one from the Materials Project"}, "ground_state": {"method": "r²SCAN+rVV10", "program": "our DFT code", "energy_above_hull_meV_per_atom": 0, "magnetic_order": "none"}, "notes_on_the_results": {"notes": ["Charges from +1 to −1 were calculated, in a supercell of 48 atoms whose images lie 11.6 Å apart. There, at one k-point, VASP relaxed five defect structures with PBEsol, and then, with r²SCAN+rVV10, the best at each charge that the defect held. A relaxation stops, often at its first step in the second functional, once it is predicted to gain under 4 meV more in the first or 8 meV in the second, and that gain is counted. One that runs out of steps may have up to 50 meV left. The size correction (after Kumagai and Oba) uses a static permittivity of 7 to 22 by axis.", "VASP then ran HSE06 on three of the defect's structures and on the perfect cell, with the atoms held. Those are the states that were stable in r²SCAN or might become so, and the hybrid hasn't tested any other charge. The valence-band top is the perfect cell's highest level, moved by r²SCAN's step from its k-point to the true top, and the gap of 3.7 eV is HSE06's by our DFT code. These values leave out spin–orbit coupling, which narrows the ground state's gap by 0.24 eV.", "As the Fermi level rises through the gap, the defect's charge goes from +1 to 0, then −1. (+1/0) lies 2.97 eV above the valence-band top and 0.74 eV below the conduction-band bottom. (0/−1) lies 3.58 eV above the valence-band top and 0.13 eV below the conduction-band bottom.", "Counting from the valence-band top, the study from r²SCAN+rVV10's energies, in the same gap, has (+1/0) at 2.73 eV; (0/−1) at 3.44 eV.", "At a charge of +1, its 5 nearest Th (at first 3.51 to 4.25 Å away) move about 0.05 Å outwards, its 4 nearest N (at first 3.73 Å away) move about 0.05 Å inwards, and its 8 nearest I (at first 4.11 to 4.21 Å away) move about 0.05 Å inwards. At a charge of 0, with one unpaired electron and 66% of the atoms' spin on four Th, its 5 nearest Th (at first 3.51 to 4.25 Å away) move by under 0.05 Å on average, its 4 nearest N (at first 3.73 Å away) move by under 0.05 Å on average, and its 8 nearest I (at first 4.11 to 4.21 Å away) move about 0.05 Å inwards. At a charge of −1, its 5 nearest Th (at first 3.51 to 4.25 Å away) move about 0.05 Å inwards, its 4 nearest N (at first 3.73 Å away) move about 0.05 Å outwards, and its 8 nearest I (at first 4.11 to 4.21 Å away) move about 0.05 Å inwards.", "Much of the conduction-band bottom lies on Th, whose 5f levels r²SCAN+rVV10 misplaces, so the defect's levels are less sure than usual.", "The study in r²SCAN has these doubts, which the hybrid hasn't tested. With the Fermi level at the valence-band top, N on I's site and a distant vacancy of N together cost 3.3 eV less, so there this vacancy may turn into such a pair.", "HSE06 often makes so wide a gap too narrow, by a few tenths of an eV or, in the widest, by over 2 eV, so levels may lie further from one edge or both than is given, and one just inside the true gap may be missed."]}, "run_times": {"this_property": ["Our DFT code, r²SCAN single point, 2 runs (6 atoms): 3 s (64 k-points) and 8 s (256 k-points) on 4 vCPUs (Intel Xeon).", "Our DFT code, r²SCAN single point with band energies, 3 runs (6 atoms): from 4 s (64 k-points, bands at 10 k-points) to 9 s (64 k-points, bands at 55 k-points) on 4 vCPUs (Intel Xeon), summing to 18 s.", "Our DFT code, HSE06 single point with band energies (6 atoms, 36 k-points, bands at 2 k-points): 18 s on 16 vCPUs (Intel Xeon).", "Our DFT code, r²SCAN DFPT Γ-point phonons, permittivity and Born charges with their ground state (6 atoms, 64 k-points, 64-point k-mesh for the field's response in a reduced basis): 2.0 min on 4 vCPUs (Intel Xeon).", "pydefect, finite-size charge corrections, 7 runs: 2 to 3 s each on 4 vCPUs (AMD EPYC), summing to 17 s.", "Its runs, timed or not, include those on the perfect crystal, and the semilocal search for the defect's structures."]}}